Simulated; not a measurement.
{"material": "amorphous As₃₅Te₆₀Se₅", "family": "infrared chalcogenide glasses", "design": {"base": "Te", "second": "Se", "second_percent": 5, "third": "As", "third_percent": 35, "fourth": null, "fourth_percent": 0}, "nominal_atomic_percent": {"As": 35.0, "Se": 5.0, "Te": 60.0}, "method": "One cell of this glass, which learned potentials quenched from the melt and DFT then relaxed. One cell's values scatter about the glass's. The melts were cooled under a load, which was chosen to bring six trial glasses near their measured densities. So fast a quench leaves more disorder than a real glass has, and the composition may really crystallise or unmix. VASP then calculated the cells in r²SCAN+rVV10 at one k-point, without spin. A cell counts as relaxed if no force is over 0.15 eV/Å. A learned potential proposes how the ions follow a strain or a field, and directions in which it slides are pinned. That can leave one cell's modulus a fifth too high. The moduli are Voigt's averages, an upper bound. Neighbours are counted within 0.4 Å of the sum of their covalent radii but not across four-membered rings, and their means are over the atoms. The mean bond length averages each kind of bond's median. The formation energy is from the elements' crystals and molecules, whose runs had their own cutoff and k-meshes, with no correction. The electrons' responses are plain r²SCAN's. The spectrum is of independent electrons on a finer mesh, with the empty bands raised by HSE06's shift. Tauc's line is fitted where α is 100,000 to 400,000 per cm. The index is at 1550 nm, from that spectrum alone. The index leaves out the defects' absorption, below the Tauc gap or under 0.25 eV in r²SCAN. A nearly gapless cell's index can be a fifth from the others'.", "check_against_measurements": {"summary": "Against measurements on chalcogenide films and glasses, this method's mean error, and its root-mean-square error in a change, were: density 3% low and 4% (32 cases, and 1 with no value); Young's modulus 14% low and 20% (32 cases); index 7% high and 11% (18 cases); dielectric constant κ 4% high and 24% (8 cases, and 2 with no value); Tauc gap 22% low and 29% (27 cases). Over amorphous materials of all sorts, they were 1% high and 2% for 50 bond lengths, and 1% high and 13% for 53 coordination numbers. Between like materials the Tauc gap did no better than predicting no change. There were too few cases to judge dielectric constant κ. No formation energy or thermal conductivity was compared.", "properties": {"density": {"bar": "met", "least_change_taken_as_resolved": "10%"}, "Young's modulus": {"bar": "missed, with an error in a change of 20%, against a bar of 13% and 44% for predicting no change", "least_change_taken_as_resolved": "22%"}, "refractive index": {"bar": "missed, with an error in a change of 11%, against a bar of 3.5% and 22% for predicting no change", "least_change_taken_as_resolved": "13%"}, "mean bond length": {"bar": "missed, with an error in a change of 2.7% among films, against a bar of 2% and 22% for predicting no change", "least_change_taken_as_resolved": "4%"}, "mean coordination number": {"bar": "missed, with an error in a change of 13% (15% among films), against a bar of 10% and 69% for predicting no change", "least_change_taken_as_resolved": "17%"}}, "failed": {"Tauc gap, between like materials": "an error in a change of 29%, against a bar of 9% and 24% for predicting no change"}}, "atoms_in_the_cell": {"As": 34, "Se": 5, "Te": 59}, "density_g_per_cm3": 5.4, "youngs_modulus_gpa": 19.974, "mean_coordination": 2.429, "mean_bond_length_angstrom": 2.661, "formation_energy_ev_per_atom": 0.11, "bulk_modulus_gpa": 14.244, "shear_modulus_gpa": 7.887, "failures": [], "structure_from_the_learned_potential": {"cubic_cell_side_angstrom": 14.607, "positions_angstrom": {"As": [[13.426, 14.09, 2.6], [11.556, 6.356, 0.182], [13.313, 13.574, 13.674], [6.385, 10.621, 1.699], [7.6, 8.273, 13.552], [14.441, 2.22, 8.574], [9.115, 6.699, 10.764], [1.473, 8.097, 2.558], [0.621, 13.979, 5.67], [4.205, 9.121, 7.446], [2.287, 13.516, 11.991], [12.915, 2.618, 10.599], [10.633, 14.471, 8.544], [11.429, 6.427, 5.735], [9.12, 1.788, 8.824], [14.449, 8.482, 5.677], [5.276, 12.316, 8.749], [13.091, 5.911, 2.09], [12.725, 2.829, 6.721], [10.927, 12.66, 13.734], [4.404, 1.068, 8.47], [3.507, 8.657, 3.849], [12.884, 8.533, 10.262], [7.118, 8.544, 2.883], [8.043, 1.693, 6.551], [6.276, 4.336, 0.408], [9.117, 3.77, 5.665], [6.305, 14.45, 9.527], [3.93, 2.073, 10.706], [5.462, 7.503, 8.865], [8.074, 2.797, 14.368], [1.695, 0.974, 10.674], [14.591, 7.492, 8.785], [0.422, 1.656, 4.82]], "Se": [[12.08, 8.75, 5.961], [11.074, 6.237, 3.374], [9.781, 8.107, 12.556], [0.204, 9.808, 3.668], [13.187, 13.032, 4.717]], "Te": [[7.432, 6.753, 7.306], [1.946, 0.197, 14.308], [11.005, 2.572, 4.289], [9.094, 12.518, 9.513], [6.157, 1.361, 3.876], [2.854, 13.305, 8.603], [0.598, 10.49, 7.311], [2.587, 6.997, 11.926], [10.778, 7.592, 8.942], [5.89, 9.989, 5.602], [13.028, 5.662, 12.733], [0.437, 5.205, 10.009], [4.67, 3.478, 5.299], [7.704, 10.879, 14.084], [2.356, 1.443, 3.083], [0.059, 7.943, 13.613], [2.097, 4.448, 3.011], [7.48, 0.365, 0.548], [10.763, 11.259, 11.316], [13.639, 3.326, 1.883], [7.483, 4.486, 3.73], [5.005, 7.043, 2.484], [10.489, 11.359, 2.721], [3.918, 13.173, 0.837], [2.483, 4.494, 0.28], [0.013, 12.097, 11.968], [1.901, 8.918, 9.882], [13.982, 12.017, 1.078], [0.395, 2.41, 12.428], [10.877, 14.045, 1.841], [13.764, 5.173, 6.063], [7.904, 12.083, 3.296], [6.765, 9.245, 10.384], [8.306, 9.335, 6.739], [4.043, 8.682, 13.6], [1.973, 2.953, 6.664], [9.976, 4.416, 11.794], [11.929, 0.218, 10.899], [7.725, 13.001, 6.692], [5.28, 13.607, 5.022], [4.389, 2.522, 0.105], [5.889, 3.638, 7.83], [10.958, 3.677, 8.538], [6.051, 5.371, 12.568], [5.353, 0.132, 11.967], [9.706, 14.56, 5.41], [3.051, 4.699, 9.041], [12.901, 10.827, 8.908], [4.774, 11.036, 10.977], [12.369, 8.851, 0.469], [11.721, 2.213, 0.196], [7.382, 3.433, 11.127], [3.056, 7.195, 6.023], [2.683, 13.011, 3.304], [14.12, 14.239, 8.084], [9.514, 0.137, 12.912], [8.615, 7.314, 1.177], [2.035, 9.827, 0.535], [9.621, 3.551, 1.749]]}}, "structure_relaxed_by_dft": {"cubic_cell_side_angstrom": 14.766, "positions_angstrom": {"As": [[13.541, 14.12, 2.619], [11.778, 6.294, 0.296], [13.499, 13.648, 13.908], [6.448, 10.584, 1.572], [7.759, 8.296, 13.639], [14.552, 2.195, 8.404], [9.262, 6.723, 10.831], [1.431, 8.315, 2.571], [0.581, 14.007, 5.692], [4.194, 9.27, 7.493], [2.274, 13.657, 12.216], [13.14, 2.673, 10.52], [10.794, 14.597, 8.673], [11.606, 6.524, 5.813], [9.28, 1.79, 8.881], [14.593, 8.659, 5.69], [5.349, 12.461, 8.965], [13.313, 5.876, 2.251], [12.769, 2.963, 6.672], [11.1, 12.798, 13.906], [4.446, 1.123, 8.595], [3.565, 8.699, 3.826], [13.01, 8.602, 10.369], [7.21, 8.549, 2.865], [8.105, 1.761, 6.637], [6.337, 4.321, 0.293], [9.26, 3.84, 5.777], [6.378, 14.666, 9.668], [3.85, 2.033, 10.862], [5.423, 7.649, 8.949], [8.232, 2.812, 14.524], [1.684, 0.825, 10.727], [0.014, 7.599, 8.91], [0.433, 1.587, 4.868]], "Se": [[12.198, 8.858, 5.803], [11.226, 6.117, 3.465], [9.965, 8.065, 12.672], [0.399, 10.106, 3.832], [13.246, 13.169, 4.782]], "Te": [[7.423, 6.965, 7.388], [1.848, 0.227, 14.44], [11.015, 2.52, 4.323], [9.155, 12.773, 9.777], [6.022, 1.433, 4.122], [2.972, 13.536, 8.676], [0.487, 10.61, 7.429], [2.605, 7.115, 12.088], [10.919, 7.67, 9.02], [5.901, 10.114, 5.62], [13.223, 5.733, 12.933], [0.407, 5.287, 10.159], [4.97, 3.917, 5.398], [7.98, 10.869, 14.252], [2.417, 1.419, 3.22], [0.063, 7.979, 13.849], [2.219, 4.491, 3.112], [7.72, 0.344, 0.432], [10.777, 11.374, 11.486], [13.845, 3.258, 2.189], [7.566, 4.727, 3.957], [5.076, 7.06, 2.474], [10.436, 11.525, 2.897], [3.906, 13.413, 0.814], [2.484, 4.532, 0.326], [14.757, 12.248, 12.085], [1.913, 9.032, 10.039], [14.072, 12.002, 1.126], [0.385, 2.394, 12.405], [10.993, 14.137, 1.921], [13.925, 5.268, 6.119], [7.787, 12.178, 3.205], [6.751, 9.363, 10.479], [8.303, 9.552, 6.892], [4.063, 8.722, 13.797], [2.161, 3.13, 6.54], [10.259, 4.451, 11.79], [12.146, 0.251, 10.928], [7.686, 13.173, 6.807], [5.274, 13.798, 5.19], [4.397, 2.579, 0.021], [6.085, 3.823, 7.966], [11.031, 3.755, 8.596], [6.29, 5.3, 12.573], [5.429, 0.247, 12.114], [9.586, 14.702, 5.386], [2.879, 4.645, 8.982], [12.99, 10.906, 9.003], [4.845, 11.203, 11.2], [12.506, 8.81, 0.59], [11.905, 2.34, 0.381], [7.677, 3.343, 11.179], [3.06, 7.317, 6.028], [2.667, 13.177, 3.274], [14.21, 14.408, 8.063], [9.779, 0.174, 13.076], [8.717, 7.317, 1.14], [2.063, 10.0, 0.524], [9.732, 3.623, 1.788]]}}, "run_times": ["melt and quench on a learned NEP in LAMMPS, and an anneal on PET-MAD-S 1.6, 6 runs (98 to 102 atoms): 793 to 1,327 s each on 4 vCPUs (AMD EPYC).", "r²SCAN+rVV10 relaxation in VASP, 6 runs (98 to 102 atoms): 864 to 3,779 s each on 16 vCPUs (AMD EPYC, Intel Xeon).", "r²SCAN response to a field in VASP, 3 runs (98 to 102 atoms): 5,175 to 9,493 s each on 16 vCPUs (AMD EPYC).", "r²SCAN+rVV10 elastic constants in VASP, 6 runs (98 to 102 atoms): 1,011 to 1,809 s each on 16 vCPUs (AMD EPYC, Intel Xeon).", "HSE06 levels in VASP, 4 runs (98 to 102 atoms): 179 to 347 s each on 16 vCPUs (AMD EPYC, Intel Xeon).", "r²SCAN optical spectrum in VASP, 4 runs (98 to 102 atoms): 499 to 965 s each on 16 vCPUs (AMD EPYC, Intel Xeon).", "r²SCAN+rVV10 force constants in VASP, 2 runs (102 atoms): 600 to 1,936 s each on 16 vCPUs (AMD EPYC).", "r²SCAN response to a field in VASP, with no result: 125 s on 16 vCPUs (AMD EPYC)."]}